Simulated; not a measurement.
{"formula": "Cs2RbBr3", "space_group": "P-3m1", "property": "refractive index and optical absorption", "method": {"name": "r²SCAN+rVV10 by independent particles, moved to HSE06's gap, without excitons, local fields, phonons or spin–orbit coupling", "program": "dft", "known_error": "In our tests on 54 crystals with direct gaps over 1.2 eV, it missed the refractive index measured below the gap by 3% on average, while Abbe numbers were about a quarter too high, and absorption near the edge was often only half the measured."}, "notes": ["The onsets rest on HSE06's gap, which is too narrow in such halides, and leave out excitons, which lower a real edge and so take back part of that error. In our tests on five, that gap lay from 1.5 eV under the measured edge of absorption to 0.3 above it.", "The remaining notes are on the crystal's structure and ground state.", "The gap of a halide in r²SCAN+rVV10 is typically 25 to 35% too narrow, by our tests."], "caution": "Some of these results are doubtful; see the notes after them.", "structure": {"cell": {"a": 5.004, "c": 12.352}, "sites": [["Cs", "2d", "1/3", "2/3", 0.3265], ["Rb", "1a", 0, 0, 0], ["Br", "1b", 0, 0, 0.5], ["Br", "2d", "1/3", "2/3", 0.8473]], "relaxed_in": "r²SCAN+rVV10", "starting_structure": "a calculated one from the Open Quantum Materials Database"}, "values": {"refractive_index_at_long_wavelengths": 1.62, "electronic_permittivity": 2.61, "refractive_index_at_589_nm": 1.64, "birefringence_at_long_wavelengths": 0.001, "birefringence_at_589_nm": 0.002, "abbe_number": 38, "onset_of_direct_absorption_at_1_per_μm_eV": 5.56, "onset_above_band_gap_eV": 0.02, "onset_of_direct_absorption_at_10_per_μm_eV": 6.21, "direct_absorption_at_589_nm_per_μm": 0, "efficiency_of_an_ideal_solar_cell_0.5_μm_thick_by_direct_absorption_percent": 0.0}, "ground_state": {"method": "r²SCAN+rVV10", "program": "dft", "energy_above_hull_meV_per_atom": 32, "magnetic_order": "none"}, "notes_on_the_results": {"notes": ["Every transition is moved up by 0.69 eV, which makes the least direct gap 5.54 eV, as in HSE06. That is also its band gap.", "The transition across r²SCAN+rVV10's least direct gap, at Γ, is allowed: its Kane energy 2|p|²/m is 6.45 eV, as a mean over polarisations (6.4 across c and 6.6 along c). That is summed over the 3 transitions within about 0.03 eV of the lowest.", "The polarisations' onsets lie close together: their spread, from where one reaches 1 per μm to where all do, is 0.01 eV.", "Up to 13 eV, the mean ε₂, smoothed by 0.1 eV, has peaks of 3.4 at 8.1 eV and 3.3 at 9.7 eV.", "Spin–orbit coupling, which is left out, narrows the least direct gap by 0.18 eV, and may move the onsets by as much."]}, "run_times": {"this_property": ["HSE06 single point with band energies (6 atoms, 36 k-points, bands at 3 k-points): 15 s on 16 vCPUs (Intel Xeon).", "r²SCAN+rVV10 single point with independent-particle optics (6 atoms, 72 k-points, 69 bands, k·p interpolation between the k-points): 19 s on 4 vCPUs (AMD EPYC).", "r²SCAN+rVV10 single point with independent-particle optics (6 atoms, 72 k-points, 1 k-point for the optics, 24 empty bands): 15 s on 4 vCPUs (AMD EPYC).", "Together these used 6.3 vCPU-minutes."]}}